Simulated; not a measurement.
{"material": "amorphous In₀.₆Si₀.₄O₁.₄₆N₀.₁₆ on 4H-SiC", "family": "amorphous insulators on GaN and silicon carbide", "design": {"channel": "4H-SiC", "host": "In", "guest": "Si", "share": 0.4, "nitrogen": 0.1}, "what": "one periodic stack of amorphous In₀.₆Si₀.₄O₁.₄₆N₀.₁₆ and 4H-SiC(0001), with two interfaces", "formula": "In26C120H24N8O73Si137", "method": "Quenched from the melt with the learned potential PET-MAD, and partly relaxed in r²SCAN with the channel's inner planes held. The barriers use this stack's line-up, HSE06 edges for the channel, and dielectric-dependent PBE0 edges for the vibrating glass. The channel is two mirrored halves, whose backs are capped with hydrogen and face each other across a gap.", "check_against_measurements": {"summary": "Barriers for holes were compared with 18 photoemission values from three groups, mostly of simple oxides on GaN. A change of insulator within one group's values was 0.63 eV off, against 1.03 eV for predicting no change, but among the metal oxides alone it was hardly better than predicting no change. Barriers for electrons failed the same check (1.6 eV off, no better than no change), and oxynitrides, the interface's own dipole and the other properties are unchecked.", "properties": {"barrier for holes": {"bar": "missed, with an error in a change of 0.63 eV, where 0.5 was allowed and predicting no change gives 1.03", "least_change_taken_as_resolved": "0.65 eV"}}, "failed": {"barrier for electrons": "an error in a change of 1.63 eV, against a bar of 0.50 and 1.60 for predicting no change"}}, "caveats": ["By our own rule, a cell is partly crystallised if its cations' strongest Bragg peak is over half a perfect crystal's. Glassy ones have 0.15 to 0.4 of it, and some lie between.", "The hybrid's gaps of these glasses can miss those of real films by about 2 eV either way. Silica's is 9.9 eV against a measured 8.9 (Afanas'ev and Stesmans, 2000), and MgO's barriers on GaN are 2.3 eV for holes and 0.1 for electrons, against a measured 1.2 and 2.8 (Supardan and colleagues, 2019)."], "caution": "Some of these results are doubtful; see the notes after them.", "quench_ps": 13.8, "partly_crystallised": false, "strongest_bragg_peak_of_the_cations": 0.192, "barriers_ev": {"electrons": -0.401, "holes": 1.068}, "r2scan_gap_at_one_k_point_ev": 1.277, "largest_force_left_ev_angstrom": 0.299, "structure_from_learned_potential": {"lattice_angstrom": [[9.228, 5.328, 0.0], [-9.228, 5.328, 0.0], [0.0, 0.0, 47.128]], "sites_fractional": [["Si", 0.9973, 0.4999, 0.5824], ["Si", 0.1661, 0.8337, 0.5824], ["Si", 0.0051, 0.0057, 0.5832], ["Si", 0.1635, 0.3341, 0.5824], ["Si", 0.3357, 0.6674, 0.5804], ["Si", 0.3355, 0.1732, 0.5833], ["Si", 0.5011, 0.4995, 0.581], ["Si", 0.667, 0.8325, 0.5796], ["Si", 0.5088, 0.006, 0.5833], ["Si", 0.6686, 0.337, 0.5804], ["Si", 0.8339, 0.6738, 0.5825], ["Si", 0.8328, 0.1708, 0.5819], ["C", 0.1672, 0.6675, 0.5686], ["C", 0.337, 0.0031, 0.5705], ["C", 0.1682, 0.1698, 0.5686], ["C", 0.3321, 0.4981, 0.5678], ["C", 0.5015, 0.8377, 0.5676], ["C", 0.5001, 0.3343, 0.5674], ["C", 0.6655, 0.6662, 0.5668], ["C", 0.8361, 0.003, 0.5689], ["C", 0.6684, 0.1689, 0.5673], ["C", 0.8353, 0.5061, 0.5681], ["C", 0.0034, 0.839, 0.5683], ["C", 0.9991, 0.3344, 0.5681], ["Si", 0.1667, 0.6667, 0.5285], ["Si", 0.3343, 0.0008, 0.5294], ["Si", 0.1669, 0.1671, 0.5287], ["Si", 0.3329, 0.4996, 0.5282], ["Si", 0.4997, 0.834, 0.5281], ["Si", 0.4996, 0.3334, 0.5281], ["Si", 0.6665, 0.666, 0.5278], ["Si", 0.8343, 0.0008, 0.5286], ["Si", 0.6668, 0.1665, 0.5281], ["Si", 0.8339, 0.5015, 0.5285], ["Si", 0.0006, 0.8345, 0.5286], ["Si", 0.9996, 0.3333, 0.5284], ["C", 0.1667, 0.5, 0.5148], ["C", 0.3333, 0.8333, 0.5148], ["C", 0.1667, 1.0, 0.5148], ["C", 0.3333, 0.3333, 0.5148], ["C", 0.5, 0.6667, 0.5148], ["C", 0.5, 0.1667, 0.5148], ["C", 0.6667, 0.5, 0.5148], ["C", 0.8333, 0.8333, 0.5148], ["C", 0.6667, 1.0, 0.5148], ["C", 0.8333, 0.3333, 0.5148], ["C", 0.0, 0.6667, 0.5148], ["C", 0.0, 0.1667, 0.5148], ["Si", 0.1667, 0.5, 0.4746], ["Si", 0.3333, 0.8333, 0.4746], ["Si", 0.1667, 1.0, 0.4746], ["Si", 0.3333, 0.3333, 0.4746], ["Si", 0.5, 0.6667, 0.4746], ["Si", 0.5, 0.1667, 0.4746], ["Si", 0.6667, 0.5, 0.4746], ["Si", 0.8333, 0.8333, 0.4746], ["Si", 0.6667, 1.0, 0.4746], ["Si", 0.8333, 0.3333, 0.4746], ["Si", 0.0, 0.6667, 0.4746], ["Si", 0.0, 0.1667, 0.4746], ["C", 0.1667, 0.6667, 0.4612], ["C", 0.3333, 0.0, 0.4612], ["C", 0.1667, 0.1667, 0.4612], ["C", 0.3333, 0.5, 0.4612], ["C", 0.5, 0.8333, 0.4612], ["C", 0.5, 0.3333, 0.4612], ["C", 0.6667, 0.6667, 0.4612], ["C", 0.8333, 0.0, 0.4612], ["C", 0.6667, 0.1667, 0.4612], ["C", 0.8333, 0.5, 0.4612], ["C", 0.0, 0.8333, 0.4612], ["C", 0.0, 0.3333, 0.4612], ["Si", 0.1667, 0.6667, 0.4212], ["Si", 0.3333, 0.0, 0.4212], ["Si", 0.1667, 0.1667, 0.4212], ["Si", 0.3333, 0.5, 0.4212], ["Si", 0.5, 0.8333, 0.4212], ["Si", 0.5, 0.3333, 0.4212], ["Si", 0.6667, 0.6667, 0.4212], ["Si", 0.8333, 0.0, 0.4212], ["Si", 0.6667, 0.1667, 0.4212], ["Si", 0.8333, 0.5, 0.4212], ["Si", 0.0, 0.8333, 0.4212], ["Si", 0.0, 0.3333, 0.4212], ["C", 1.0, 0.5, 0.408], ["C", 0.1667, 0.8333, 0.408], ["C", 0.0, 0.0, 0.408], ["C", 0.1667, 0.3333, 0.408], ["C", 0.3333, 0.6667, 0.408], ["C", 0.3333, 0.1667, 0.408], ["C", 0.5, 0.5, 0.408], ["C", 0.6667, 0.8333, 0.408], ["C", 0.5, 1.0, 0.408], ["C", 0.6667, 0.3333, 0.408], ["C", 0.8333, 0.6667, 0.408], ["C", 0.8333, 0.1667, 0.408], ["Si", 1.0, 0.5, 0.3678], ["Si", 0.1667, 0.8333, 0.3678], ["Si", 0.0, 0.0, 0.3678], ["Si", 0.1667, 0.3333, 0.3678], ["Si", 0.3333, 0.6667, 0.3678], ["Si", 0.3333, 0.1667, 0.3678], ["Si", 0.5, 0.5, 0.3678], ["Si", 0.6667, 0.8333, 0.3678], ["Si", 0.5, 1.0, 0.3678], ["Si", 0.6667, 0.3333, 0.3678], ["Si", 0.8333, 0.6667, 0.3678], ["Si", 0.8333, 0.1667, 0.3678], ["C", 0.1667, 0.6667, 0.3544], ["C", 0.3333, 0.0, 0.3544], ["C", 0.1667, 0.1667, 0.3544], ["C", 0.3333, 0.5, 0.3544], ["C", 0.5, 0.8333, 0.3544], ["C", 0.5, 0.3333, 0.3544], ["C", 0.6667, 0.6667, 0.3544], ["C", 0.8333, 0.0, 0.3544], ["C", 0.6667, 0.1667, 0.3544], ["C", 0.8333, 0.5, 0.3544], ["C", 0.0, 0.8333, 0.3544], ["C", 0.0, 0.3333, 0.3544], ["H", 0.1667, 0.6667, 0.3317], ["H", 0.3333, 0.0, 0.3317], ["H", 0.1667, 0.1667, 0.3317], ["H", 0.3333, 0.5, 0.3317], ["H", 0.5, 0.8333, 0.3317], ["H", 0.5, 0.3333, 0.3317], ["H", 0.6667, 0.6667, 0.3317], ["H", 0.8333, 0.0, 0.3317], ["H", 0.6667, 0.1667, 0.3317], ["H", 0.8333, 0.5, 0.3317], ["H", 0.0, 0.8333, 0.3317], ["H", 0.0, 0.3333, 0.3317], ["Si", 0.9995, 0.5002, 0.0017], ["Si", 0.1612, 0.8327, 0.9963], ["Si", 0.9961, 0.9946, 0.9987], ["Si", 0.1665, 0.3338, 0.0004], ["Si", 0.3319, 0.6676, 0.0002], ["Si", 0.333, 0.1739, 0.9982], ["Si", 0.4986, 0.5012, 0.0003], ["Si", 0.6644, 0.8392, 0.999], ["Si", 0.4991, 0.0017, 0.0067], ["Si", 0.6691, 0.3378, 0.0003], ["Si", 0.8342, 0.6636, 0.9993], ["Si", 0.8381, 0.1678, 0.9979], ["C", 0.1672, 0.6702, 0.0126], ["C", 0.331, 0.0028, 0.0108], ["C", 0.1644, 0.1645, 0.0128], ["C", 0.3325, 0.5015, 0.0139], ["C", 0.4981, 0.8343, 0.0143], ["C", 0.5003, 0.3342, 0.0132], ["C", 0.6669, 0.6702, 0.0113], ["C", 0.8325, 0.0005, 0.0126], ["C", 0.669, 0.1681, 0.0121], ["C", 0.8326, 0.5, 0.0151], ["C", 0.9985, 0.8313, 0.0128], ["C", 0.0004, 0.3328, 0.0133], ["Si", 0.1664, 0.6675, 0.053], ["Si", 0.3318, 0.0005, 0.0532], ["Si", 0.1661, 0.1662, 0.053], ["Si", 0.3327, 0.5, 0.0536], ["Si", 0.4998, 0.8331, 0.0544], ["Si", 0.4999, 0.3337, 0.0533], ["Si", 0.6673, 0.6676, 0.0527], ["Si", 0.8337, 0.0001, 0.0529], ["Si", 0.6681, 0.1675, 0.0536], ["Si", 0.8331, 0.5005, 0.054], ["Si", 0.9996, 0.8325, 0.0528], ["Si", 0.0003, 0.3328, 0.0533], ["C", 0.1667, 0.5, 0.0667], ["C", 0.3333, 0.8333, 0.0667], ["C", 0.1667, 1.0, 0.0667], ["C", 0.3333, 0.3333, 0.0667], ["C", 0.5, 0.6667, 0.0667], ["C", 0.5, 0.1667, 0.0667], ["C", 0.6667, 0.5, 0.0667], ["C", 0.8333, 0.8333, 0.0667], ["C", 0.6667, 1.0, 0.0667], ["C", 0.8333, 0.3333, 0.0667], ["C", 0.0, 0.6667, 0.0667], ["C", 0.0, 0.1667, 0.0667], ["Si", 0.1667, 0.5, 0.1069], ["Si", 0.3333, 0.8333, 0.1069], ["Si", 0.1667, 1.0, 0.1069], ["Si", 0.3333, 0.3333, 0.1069], ["Si", 0.5, 0.6667, 0.1069], ["Si", 0.5, 0.1667, 0.1069], ["Si", 0.6667, 0.5, 0.1069], ["Si", 0.8333, 0.8333, 0.1069], ["Si", 0.6667, 1.0, 0.1069], ["Si", 0.8333, 0.3333, 0.1069], ["Si", 0.0, 0.6667, 0.1069], ["Si", 0.0, 0.1667, 0.1069], ["C", 0.1667, 0.6667, 0.1202], ["C", 0.3333, 0.0, 0.1202], ["C", 0.1667, 0.1667, 0.1202], ["C", 0.3333, 0.5, 0.1202], ["C", 0.5, 0.8333, 0.1202], ["C", 0.5, 0.3333, 0.1202], ["C", 0.6667, 0.6667, 0.1202], ["C", 0.8333, 0.0, 0.1202], ["C", 0.6667, 0.1667, 0.1202], ["C", 0.8333, 0.5, 0.1202], ["C", 0.0, 0.8333, 0.1202], ["C", 0.0, 0.3333, 0.1202], ["Si", 0.1667, 0.6667, 0.1603], ["Si", 0.3333, 0.0, 0.1603], ["Si", 0.1667, 0.1667, 0.1603], ["Si", 0.3333, 0.5, 0.1603], ["Si", 0.5, 0.8333, 0.1603], ["Si", 0.5, 0.3333, 0.1603], ["Si", 0.6667, 0.6667, 0.1603], ["Si", 0.8333, 0.0, 0.1603], ["Si", 0.6667, 0.1667, 0.1603], ["Si", 0.8333, 0.5, 0.1603], ["Si", 0.0, 0.8333, 0.1603], ["Si", 0.0, 0.3333, 0.1603], ["C", 1.0, 0.5, 0.1735], ["C", 0.1667, 0.8333, 0.1735], ["C", 0.0, 0.0, 0.1735], ["C", 0.1667, 0.3333, 0.1735], ["C", 0.3333, 0.6667, 0.1735], ["C", 0.3333, 0.1667, 0.1735], ["C", 0.5, 0.5, 0.1735], ["C", 0.6667, 0.8333, 0.1735], ["C", 0.5, 1.0, 0.1735], ["C", 0.6667, 0.3333, 0.1735], ["C", 0.8333, 0.6667, 0.1735], ["C", 0.8333, 0.1667, 0.1735], ["Si", 1.0, 0.5, 0.2137], ["Si", 0.1667, 0.8333, 0.2137], ["Si", 0.0, 0.0, 0.2137], ["Si", 0.1667, 0.3333, 0.2137], ["Si", 0.3333, 0.6667, 0.2137], ["Si", 0.3333, 0.1667, 0.2137], ["Si", 0.5, 0.5, 0.2137], ["Si", 0.6667, 0.8333, 0.2137], ["Si", 0.5, 1.0, 0.2137], ["Si", 0.6667, 0.3333, 0.2137], ["Si", 0.8333, 0.6667, 0.2137], ["Si", 0.8333, 0.1667, 0.2137], ["C", 0.1667, 0.6667, 0.2271], ["C", 0.3333, 0.0, 0.2271], ["C", 0.1667, 0.1667, 0.2271], ["C", 0.3333, 0.5, 0.2271], ["C", 0.5, 0.8333, 0.2271], ["C", 0.5, 0.3333, 0.2271], ["C", 0.6667, 0.6667, 0.2271], ["C", 0.8333, 0.0, 0.2271], ["C", 0.6667, 0.1667, 0.2271], ["C", 0.8333, 0.5, 0.2271], ["C", 0.0, 0.8333, 0.2271], ["C", 0.0, 0.3333, 0.2271], ["H", 0.1667, 0.6667, 0.2498], ["H", 0.3333, 0.0, 0.2498], ["H", 0.1667, 0.1667, 0.2498], ["H", 0.3333, 0.5, 0.2498], ["H", 0.5, 0.8333, 0.2498], ["H", 0.5, 0.3333, 0.2498], ["H", 0.6667, 0.6667, 0.2498], ["H", 0.8333, 0.0, 0.2498], ["H", 0.6667, 0.1667, 0.2498], ["H", 0.8333, 0.5, 0.2498], ["H", 0.0, 0.8333, 0.2498], ["H", 0.0, 0.3333, 0.2498], ["O", 0.3338, 0.2028, 0.9635], ["Si", 0.8925, 0.6052, 0.8245], ["O", 0.3914, 0.2528, 0.6717], ["O", 0.3308, 0.2941, 0.7234], ["In", 0.5599, 0.4324, 0.8468], ["Si", 0.3244, 0.919, 0.6963], ["O", 0.0538, 0.948, 0.7269], ["N", 0.8142, 0.992, 0.726], ["O", 0.3711, 0.6324, 0.8297], ["O", 0.9914, 0.6962, 0.6629], ["O", 0.7865, 0.6825, 0.759], ["In", 0.7054, 0.8209, 0.7606], ["O", 0.2504, 0.5494, 0.7278], ["In", 0.8808, 0.5726, 0.8841], ["In", 0.0073, 0.8511, 0.7665], ["O", 0.7578, 0.9856, 0.9043], ["O", 0.6669, 0.3297, 0.6138], ["O", 0.5077, 0.6873, 0.9218], ["Si", 0.7889, 0.0568, 0.8729], ["N", 0.0802, 0.0821, 0.9086], ["Si", 0.3895, 0.6511, 0.7486], ["O", 0.5008, 0.5398, 0.8764], ["O", 0.5938, 0.3306, 0.712], ["O", 0.3524, 0.6825, 0.966], ["O", 0.2327, 0.4088, 0.6697], ["In", 0.4393, 0.6631, 0.629], ["O", 0.5274, 0.297, 0.7697], ["Si", 0.3333, 0.3497, 0.9514], ["In", 0.2778, 0.0352, 0.8296], ["In", 0.8779, 0.8793, 0.8268], ["In", 0.7708, 0.3109, 0.6996], ["O", 0.0122, 0.0196, 0.6182], ["O", 0.4626, 0.4492, 0.8116], ["O", 0.8366, 0.6361, 0.9648], ["O", 0.4307, 0.8391, 0.8758], ["O", 0.8441, 0.1721, 0.9638], ["O", 0.7267, 0.9087, 0.852], ["In", 0.1958, 0.2048, 0.6478], ["In", 0.1348, 0.3115, 0.7105], ["In", 0.2755, 0.8466, 0.7806], ["N", 0.3225, 0.8617, 0.8243], ["O", 0.9828, 0.9784, 0.9644], ["O", 0.796, 0.4695, 0.8029], ["In", 0.6453, 0.8696, 0.6952], ["Si", 0.8427, 0.4909, 0.953], ["In", 0.2926, 0.2218, 0.7655], ["N", 0.5015, 0.2022, 0.8381], ["O", 0.5078, 0.6861, 0.6692], ["O", 0.6737, 0.3715, 0.8767], ["O", 0.4585, 0.9058, 0.9316], ["O", 0.3654, 0.5438, 0.7748], ["N", 0.8427, 0.8189, 0.6844], ["O", 0.822, 0.1754, 0.6165], ["O", 0.8716, 0.7516, 0.9017], ["Si", 0.8466, 0.656, 0.6823], ["Si", 0.3291, 0.4469, 0.8878], ["O", 0.2168, 0.6636, 0.6512], ["O", 0.1579, 0.8238, 0.6165], ["In", 0.9344, 0.1003, 0.9352], ["O", 0.8906, 0.9653, 0.7859], ["O", 0.1587, 0.8428, 0.9626], ["O", 0.4635, 0.8975, 0.6921], ["O", 0.5996, 0.7495, 0.8012], ["Si", 0.4223, 0.2369, 0.7052], ["Si", 0.4483, 0.5885, 0.8056], ["O", 0.0897, 0.0248, 0.8495], ["In", 0.8769, 0.1585, 0.7628], ["Si", 0.6839, 0.0968, 0.6396], ["Si", 0.9475, 0.9695, 0.7064], ["In", 0.5232, 0.8708, 0.831], ["O", 0.4776, 0.4848, 0.9659], ["O", 0.7056, 0.1023, 0.7911], ["O", 0.4133, 0.8053, 0.7583], ["O", 0.336, 0.379, 0.9187], ["O", 0.5392, 0.0119, 0.6179], ["O", 0.4765, 0.0967, 0.8937], ["Si", 0.5887, 0.1995, 0.8695], ["Si", 0.1005, 0.1405, 0.8748], ["O", 0.2193, 0.8588, 0.9006], ["Si", 0.3924, 0.9211, 0.9008], ["O", 0.6917, 0.3539, 0.966], ["O", 0.6383, 0.8549, 0.9651], ["O", 0.5362, 0.6954, 0.7303], ["O", 0.0965, 0.2505, 0.7537], ["In", 0.8276, 0.8599, 0.6409], ["O", 0.1518, 0.3326, 0.6169], ["O", 0.7303, 0.9948, 0.6572], ["O", 0.7699, 0.6313, 0.8437], ["O", 0.6668, 0.2037, 0.6616], ["O", 0.2352, 0.5233, 0.8853], ["O", 0.4963, 0.4991, 0.6156], ["O", 0.9594, 0.1619, 0.8666], ["O", 0.3646, 0.0667, 0.713], ["In", 0.04, 0.5655, 0.7281], ["O", 0.9928, 0.4966, 0.616], ["O", 0.8622, 0.4747, 0.9208], ["O", 0.8599, 0.5786, 0.7113], ["O", 0.9847, 0.4965, 0.9677], ["O", 0.3384, 0.1921, 0.6173], ["O", 0.0793, 0.6941, 0.7632], ["In", 0.7142, 0.4687, 0.7519], ["O", 0.8386, 0.3537, 0.7449], ["Si", 0.4891, 0.7834, 0.945], ["In", 0.3191, 0.6484, 0.6883], ["In", 0.2215, 0.6645, 0.8559], ["O", 0.2062, 0.7599, 0.7079], ["O", 0.252, 0.2934, 0.8684], ["In", 0.0561, 0.424, 0.6497], ["Si", 0.1505, 0.7747, 0.6493], ["O", 0.184, 0.3358, 0.9655], ["O", 0.6553, 0.8225, 0.6137], ["O", 0.9753, 0.7675, 0.8098], ["O", 0.0469, 0.1113, 0.6847], ["O", 0.7008, 0.1371, 0.8631], ["O", 0.2583, 0.9271, 0.6652], ["In", 0.6762, 0.7401, 0.8966], ["In", 0.5597, 0.3723, 0.6434], ["N", 0.9936, 0.397, 0.6934], ["In", 0.6343, 0.2435, 0.8005], ["In", 0.082, 0.9002, 0.9266], ["O", 0.7039, 0.5415, 0.6663], ["N", 0.2209, 0.0216, 0.7848], ["O", 0.8323, 0.6973, 0.6155], ["N", 0.0001, 0.5865, 0.8486]]}, "structure_after_r2scan": {"lattice_angstrom": [[9.228, 5.328, 0.0], [-9.228, 5.328, 0.0], [0.0, 0.0, 47.128]], "sites_fractional": [["Si", 0.9969, 0.4969, 0.5822], ["Si", 0.1667, 0.835, 0.5813], ["Si", 0.0022, 0.0011, 0.5831], ["Si", 0.1621, 0.3288, 0.5836], ["Si", 0.3318, 0.6674, 0.5744], ["Si", 0.336, 0.168, 0.5826], ["Si", 0.5052, 0.4949, 0.5809], ["Si", 0.6585, 0.8218, 0.5816], ["Si", 0.5086, 0.0066, 0.583], ["Si", 0.6702, 0.3347, 0.5795], ["Si", 0.8343, 0.6724, 0.5826], ["Si", 0.8318, 0.1677, 0.5817], ["C", 0.1646, 0.6662, 0.568], ["C", 0.3375, 0.0007, 0.5697], ["C", 0.1677, 0.1674, 0.5691], ["C", 0.3336, 0.4986, 0.5701], ["C", 0.4993, 0.835, 0.5683], ["C", 0.4998, 0.3305, 0.5671], ["C", 0.6645, 0.6631, 0.5671], ["C", 0.8301, 0.9958, 0.5703], ["C", 0.6687, 0.1665, 0.5668], ["C", 0.8362, 0.505, 0.5681], ["C", 0.0026, 0.8369, 0.5681], ["C", 0.0001, 0.3318, 0.5685], ["Si", 0.1657, 0.6667, 0.5274], ["Si", 0.3346, 0.0009, 0.5288], ["Si", 0.1662, 0.1662, 0.5288], ["Si", 0.3332, 0.4993, 0.5278], ["Si", 0.5003, 0.8345, 0.5275], ["Si", 0.5002, 0.3327, 0.5278], ["Si", 0.667, 0.6657, 0.5279], ["Si", 0.8329, 0.9987, 0.529], ["Si", 0.6668, 0.1664, 0.5278], ["Si", 0.834, 0.5013, 0.5284], ["Si", 0.0003, 0.8343, 0.5284], ["Si", 0.9994, 0.3322, 0.5285], ["C", 0.1667, 0.5, 0.5148], ["C", 0.3333, 0.8333, 0.5148], ["C", 0.1667, 1.0, 0.5148], ["C", 0.3333, 0.3333, 0.5148], ["C", 0.5, 0.6667, 0.5148], ["C", 0.5, 0.1667, 0.5148], ["C", 0.6667, 0.5, 0.5148], ["C", 0.8333, 0.8333, 0.5148], ["C", 0.6667, 1.0, 0.5148], ["C", 0.8333, 0.3333, 0.5148], ["C", 0.0, 0.6667, 0.5148], ["C", 0.0, 0.1667, 0.5148], ["Si", 0.1667, 0.5, 0.4746], ["Si", 0.3333, 0.8333, 0.4746], ["Si", 0.1667, 1.0, 0.4746], ["Si", 0.3333, 0.3333, 0.4746], ["Si", 0.5, 0.6667, 0.4746], ["Si", 0.5, 0.1667, 0.4746], ["Si", 0.6667, 0.5, 0.4746], ["Si", 0.8333, 0.8333, 0.4746], ["Si", 0.6667, 1.0, 0.4746], ["Si", 0.8333, 0.3333, 0.4746], ["Si", 0.0, 0.6667, 0.4746], ["Si", 0.0, 0.1667, 0.4746], ["C", 0.1667, 0.6667, 0.4612], ["C", 0.3333, 0.0, 0.4612], ["C", 0.1667, 0.1667, 0.4612], ["C", 0.3333, 0.5, 0.4612], ["C", 0.5, 0.8333, 0.4612], ["C", 0.5, 0.3333, 0.4612], ["C", 0.6667, 0.6667, 0.4612], ["C", 0.8333, 0.0, 0.4612], ["C", 0.6667, 0.1667, 0.4612], ["C", 0.8333, 0.5, 0.4612], ["C", 0.0, 0.8333, 0.4612], ["C", 0.0, 0.3333, 0.4612], ["Si", 0.1667, 0.6667, 0.4212], ["Si", 0.3333, 0.0, 0.4212], ["Si", 0.1667, 0.1667, 0.4212], ["Si", 0.3333, 0.5, 0.4212], ["Si", 0.5, 0.8333, 0.4212], ["Si", 0.5, 0.3333, 0.4212], ["Si", 0.6667, 0.6667, 0.4212], ["Si", 0.8333, 0.0, 0.4212], ["Si", 0.6667, 0.1667, 0.4212], ["Si", 0.8333, 0.5, 0.4212], ["Si", 0.0, 0.8333, 0.4212], ["Si", 0.0, 0.3333, 0.4212], ["C", 1.0, 0.5, 0.408], ["C", 0.1667, 0.8333, 0.408], ["C", 0.0, 0.0, 0.408], ["C", 0.1667, 0.3333, 0.408], ["C", 0.3333, 0.6667, 0.408], ["C", 0.3333, 0.1667, 0.408], ["C", 0.5, 0.5, 0.408], ["C", 0.6667, 0.8333, 0.408], ["C", 0.5, 1.0, 0.408], ["C", 0.6667, 0.3333, 0.408], ["C", 0.8333, 0.6667, 0.408], ["C", 0.8333, 0.1667, 0.408], ["Si", 1.0, 0.5, 0.3678], ["Si", 0.1667, 0.8333, 0.3678], ["Si", 0.0, 0.0, 0.3678], ["Si", 0.1667, 0.3333, 0.3678], ["Si", 0.3333, 0.6667, 0.3678], ["Si", 0.3333, 0.1667, 0.3678], ["Si", 0.5, 0.5, 0.3678], ["Si", 0.6667, 0.8333, 0.3678], ["Si", 0.5, 1.0, 0.3678], ["Si", 0.6667, 0.3333, 0.3678], ["Si", 0.8333, 0.6667, 0.3678], ["Si", 0.8333, 0.1667, 0.3678], ["C", 0.1667, 0.6667, 0.3544], ["C", 0.3333, 0.0, 0.3544], ["C", 0.1667, 0.1667, 0.3544], ["C", 0.3333, 0.5, 0.3544], ["C", 0.5, 0.8333, 0.3544], ["C", 0.5, 0.3333, 0.3544], ["C", 0.6667, 0.6667, 0.3544], ["C", 0.8333, 0.0, 0.3544], ["C", 0.6667, 0.1667, 0.3544], ["C", 0.8333, 0.5, 0.3544], ["C", 0.0, 0.8333, 0.3544], ["C", 0.0, 0.3333, 0.3544], ["H", 0.1667, 0.6667, 0.3317], ["H", 0.3333, 0.0, 0.3317], ["H", 0.1667, 0.1667, 0.3317], ["H", 0.3333, 0.5, 0.3317], ["H", 0.5, 0.8333, 0.3317], ["H", 0.5, 0.3333, 0.3317], ["H", 0.6667, 0.6667, 0.3317], ["H", 0.8333, 0.0, 0.3317], ["H", 0.6667, 0.1667, 0.3317], ["H", 0.8333, 0.5, 0.3317], ["H", 0.0, 0.8333, 0.3317], ["H", 0.0, 0.3333, 0.3317], ["Si", 0.9995, 0.4991, 0.0017], ["Si", 0.1613, 0.8314, 0.9966], ["Si", 0.9953, 0.9928, 0.999], ["Si", 0.1668, 0.3323, 0.0003], ["Si", 0.332, 0.6657, 0.0004], ["Si", 0.3325, 0.1714, 0.9987], ["Si", 0.4979, 0.4989, 0.0005], ["Si", 0.6644, 0.8372, 0.9993], ["Si", 0.4992, 0.0004, 0.0064], ["Si", 0.6687, 0.3364, 0.0006], ["Si", 0.834, 0.6628, 0.9995], ["Si", 0.838, 0.1661, 0.998], ["C", 0.1672, 0.6686, 0.0126], ["C", 0.3312, 0.0012, 0.0111], ["C", 0.1637, 0.1631, 0.013], ["C", 0.3324, 0.5001, 0.014], ["C", 0.4979, 0.8332, 0.0144], ["C", 0.5003, 0.3328, 0.0135], ["C", 0.6664, 0.6683, 0.0115], ["C", 0.8319, 0.999, 0.0129], ["C", 0.6687, 0.167, 0.0122], ["C", 0.8327, 0.4991, 0.0152], ["C", 0.9984, 0.8301, 0.013], ["C", 0.0008, 0.3322, 0.0132], ["Si", 0.1664, 0.6671, 0.0528], ["Si", 0.332, 0.0001, 0.0532], ["Si", 0.1659, 0.1659, 0.0529], ["Si", 0.3325, 0.4997, 0.0535], ["Si", 0.4997, 0.8329, 0.0543], ["Si", 0.4999, 0.3334, 0.0533], ["Si", 0.6673, 0.6673, 0.0526], ["Si", 0.8335, 0.9998, 0.0529], ["Si", 0.6679, 0.1671, 0.0536], ["Si", 0.8331, 0.5004, 0.054], ["Si", 0.9994, 0.832, 0.0528], ["Si", 0.0005, 0.3326, 0.0532], ["C", 0.1667, 0.5, 0.0667], ["C", 0.3333, 0.8333, 0.0667], ["C", 0.1667, 1.0, 0.0667], ["C", 0.3333, 0.3333, 0.0667], ["C", 0.5, 0.6667, 0.0667], ["C", 0.5, 0.1667, 0.0667], ["C", 0.6667, 0.5, 0.0667], ["C", 0.8333, 0.8333, 0.0667], ["C", 0.6667, 1.0, 0.0667], ["C", 0.8333, 0.3333, 0.0667], ["C", 0.0, 0.6667, 0.0667], ["C", 0.0, 0.1667, 0.0667], ["Si", 0.1667, 0.5, 0.1069], ["Si", 0.3333, 0.8333, 0.1069], ["Si", 0.1667, 1.0, 0.1069], ["Si", 0.3333, 0.3333, 0.1069], ["Si", 0.5, 0.6667, 0.1069], ["Si", 0.5, 0.1667, 0.1069], ["Si", 0.6667, 0.5, 0.1069], ["Si", 0.8333, 0.8333, 0.1069], ["Si", 0.6667, 1.0, 0.1069], ["Si", 0.8333, 0.3333, 0.1069], ["Si", 0.0, 0.6667, 0.1069], ["Si", 0.0, 0.1667, 0.1069], ["C", 0.1667, 0.6667, 0.1202], ["C", 0.3333, 0.0, 0.1202], ["C", 0.1667, 0.1667, 0.1202], ["C", 0.3333, 0.5, 0.1202], ["C", 0.5, 0.8333, 0.1202], ["C", 0.5, 0.3333, 0.1202], ["C", 0.6667, 0.6667, 0.1202], ["C", 0.8333, 0.0, 0.1202], ["C", 0.6667, 0.1667, 0.1202], ["C", 0.8333, 0.5, 0.1202], ["C", 0.0, 0.8333, 0.1202], ["C", 0.0, 0.3333, 0.1202], ["Si", 0.1667, 0.6667, 0.1603], ["Si", 0.3333, 0.0, 0.1603], ["Si", 0.1667, 0.1667, 0.1603], ["Si", 0.3333, 0.5, 0.1603], ["Si", 0.5, 0.8333, 0.1603], ["Si", 0.5, 0.3333, 0.1603], ["Si", 0.6667, 0.6667, 0.1603], ["Si", 0.8333, 0.0, 0.1603], ["Si", 0.6667, 0.1667, 0.1603], ["Si", 0.8333, 0.5, 0.1603], ["Si", 0.0, 0.8333, 0.1603], ["Si", 0.0, 0.3333, 0.1603], ["C", 1.0, 0.5, 0.1735], ["C", 0.1667, 0.8333, 0.1735], ["C", 0.0, 0.0, 0.1735], ["C", 0.1667, 0.3333, 0.1735], ["C", 0.3333, 0.6667, 0.1735], ["C", 0.3333, 0.1667, 0.1735], ["C", 0.5, 0.5, 0.1735], ["C", 0.6667, 0.8333, 0.1735], ["C", 0.5, 1.0, 0.1735], ["C", 0.6667, 0.3333, 0.1735], ["C", 0.8333, 0.6667, 0.1735], ["C", 0.8333, 0.1667, 0.1735], ["Si", 1.0, 0.5, 0.2137], ["Si", 0.1667, 0.8333, 0.2137], ["Si", 0.0, 0.0, 0.2137], ["Si", 0.1667, 0.3333, 0.2137], ["Si", 0.3333, 0.6667, 0.2137], ["Si", 0.3333, 0.1667, 0.2137], ["Si", 0.5, 0.5, 0.2137], ["Si", 0.6667, 0.8333, 0.2137], ["Si", 0.5, 1.0, 0.2137], ["Si", 0.6667, 0.3333, 0.2137], ["Si", 0.8333, 0.6667, 0.2137], ["Si", 0.8333, 0.1667, 0.2137], ["C", 0.1667, 0.6667, 0.2271], ["C", 0.3333, 0.0, 0.2271], ["C", 0.1667, 0.1667, 0.2271], ["C", 0.3333, 0.5, 0.2271], ["C", 0.5, 0.8333, 0.2271], ["C", 0.5, 0.3333, 0.2271], ["C", 0.6667, 0.6667, 0.2271], ["C", 0.8333, 0.0, 0.2271], ["C", 0.6667, 0.1667, 0.2271], ["C", 0.8333, 0.5, 0.2271], ["C", 0.0, 0.8333, 0.2271], ["C", 0.0, 0.3333, 0.2271], ["H", 0.1667, 0.6667, 0.2498], ["H", 0.3333, 0.0, 0.2498], ["H", 0.1667, 0.1667, 0.2498], ["H", 0.3333, 0.5, 0.2498], ["H", 0.5, 0.8333, 0.2498], ["H", 0.5, 0.3333, 0.2498], ["H", 0.6667, 0.6667, 0.2498], ["H", 0.8333, 0.0, 0.2498], ["H", 0.6667, 0.1667, 0.2498], ["H", 0.8333, 0.5, 0.2498], ["H", 0.0, 0.8333, 0.2498], ["H", 0.0, 0.3333, 0.2498], ["O", 0.3337, 0.1978, 0.964], ["Si", 0.8905, 0.5889, 0.8233], ["O", 0.3931, 0.2619, 0.6715], ["O", 0.3422, 0.3077, 0.7238], ["In", 0.5536, 0.4162, 0.846], ["Si", 0.3249, 0.9308, 0.696], ["O", 0.0631, 0.9458, 0.7267], ["N", 0.8314, 0.9942, 0.7254], ["O", 0.3501, 0.6076, 0.8287], ["O", 0.0099, 0.6816, 0.6613], ["O", 0.7889, 0.6807, 0.7591], ["In", 0.709, 0.821, 0.7629], ["O", 0.2594, 0.5569, 0.727], ["In", 0.8674, 0.5573, 0.8832], ["In", 0.0101, 0.8508, 0.7667], ["O", 0.7566, 0.9798, 0.9049], ["O", 0.6771, 0.3268, 0.6127], ["O", 0.5103, 0.6765, 0.9227], ["Si", 0.7869, 0.0436, 0.873], ["N", 0.0781, 0.0707, 0.9093], ["Si", 0.3926, 0.6515, 0.7495], ["O", 0.4966, 0.5275, 0.8755], ["O", 0.6006, 0.3331, 0.7112], ["O", 0.3539, 0.6782, 0.9663], ["O", 0.2789, 0.4647, 0.6678], ["In", 0.4533, 0.599, 0.6402], ["O", 0.5323, 0.2943, 0.7688], ["Si", 0.3339, 0.3436, 0.9515], ["In", 0.2785, 0.0291, 0.8303], ["In", 0.8797, 0.8642, 0.828], ["In", 0.7886, 0.3384, 0.6967], ["O", 0.0081, 0.0128, 0.6184], ["O", 0.4439, 0.4259, 0.8115], ["O", 0.8366, 0.6352, 0.9651], ["O", 0.4269, 0.8118, 0.877], ["O", 0.8454, 0.1687, 0.964], ["O", 0.7227, 0.8892, 0.8536], ["In", 0.1892, 0.1648, 0.6459], ["In", 0.1519, 0.3215, 0.7102], ["In", 0.2651, 0.8316, 0.7842], ["N", 0.3142, 0.8475, 0.8275], ["O", 0.9795, 0.9727, 0.9649], ["O", 0.7982, 0.4579, 0.8006], ["In", 0.6556, 0.904, 0.698], ["Si", 0.8414, 0.4897, 0.9531], ["In", 0.3, 0.2224, 0.7663], ["N", 0.5047, 0.1921, 0.8367], ["O", 0.541, 0.7132, 0.6752], ["O", 0.6638, 0.3528, 0.8775], ["O", 0.4586, 0.896, 0.9311], ["O", 0.3652, 0.5322, 0.7735], ["N", 0.8723, 0.8216, 0.6818], ["O", 0.8256, 0.1768, 0.6164], ["O", 0.8653, 0.7404, 0.9006], ["Si", 0.8678, 0.6567, 0.68], ["Si", 0.3267, 0.4315, 0.8876], ["O", 0.2524, 0.6877, 0.6475], ["O", 0.1626, 0.8311, 0.6154], ["In", 0.9324, 0.0915, 0.9355], ["O", 0.8915, 0.9536, 0.7878], ["O", 0.1596, 0.8422, 0.9629], ["O", 0.4705, 0.9193, 0.6919], ["O", 0.5887, 0.731, 0.803], ["Si", 0.429, 0.2475, 0.7051], ["Si", 0.4361, 0.5694, 0.8054], ["O", 0.0876, 0.0081, 0.8506], ["In", 0.8865, 0.1691, 0.7597], ["Si", 0.6869, 0.1001, 0.6386], ["Si", 0.9605, 0.9679, 0.7053], ["In", 0.5087, 0.8418, 0.8333], ["O", 0.4762, 0.4795, 0.9662], ["O", 0.7138, 0.0998, 0.7866], ["O", 0.4052, 0.797, 0.7615], ["O", 0.3387, 0.3676, 0.9186], ["O", 0.5415, 0.0138, 0.6175], ["O", 0.4676, 0.0738, 0.8911], ["Si", 0.5854, 0.1835, 0.8684], ["Si", 0.0975, 0.1255, 0.8752], ["O", 0.2141, 0.8369, 0.9008], ["Si", 0.3878, 0.9014, 0.9003], ["O", 0.6915, 0.3528, 0.9663], ["O", 0.6384, 0.85, 0.9654], ["O", 0.5444, 0.712, 0.7324], ["O", 0.1049, 0.2524, 0.7528], ["In", 0.8156, 0.8559, 0.6411], ["O", 0.1615, 0.3269, 0.6187], ["O", 0.7342, 0.0003, 0.6568], ["O", 0.7641, 0.6114, 0.8421], ["O", 0.6663, 0.2052, 0.6611], ["O", 0.228, 0.5031, 0.886], ["O", 0.5022, 0.4761, 0.6156], ["O", 0.9573, 0.1463, 0.8662], ["O", 0.3622, 0.0762, 0.7129], ["In", 0.0525, 0.5685, 0.7281], ["O", 0.0069, 0.5032, 0.6158], ["O", 0.8616, 0.4752, 0.921], ["O", 0.8761, 0.5818, 0.71], ["O", 0.9832, 0.4956, 0.9678], ["O", 0.3421, 0.1759, 0.617], ["O", 0.0773, 0.6885, 0.7634], ["In", 0.7251, 0.4682, 0.753], ["O", 0.8526, 0.3586, 0.7425], ["Si", 0.4904, 0.7753, 0.945], ["In", 0.3369, 0.6745, 0.6886], ["In", 0.2077, 0.6421, 0.8572], ["O", 0.2143, 0.7689, 0.7075], ["O", 0.2507, 0.2769, 0.8686], ["In", 0.0799, 0.4388, 0.6488], ["Si", 0.1664, 0.7807, 0.6473], ["O", 0.1855, 0.3325, 0.9654], ["O", 0.6231, 0.79, 0.6157], ["O", 0.9799, 0.7551, 0.8105], ["O", 0.0653, 0.1181, 0.6843], ["O", 0.6982, 0.1217, 0.8623], ["O", 0.2561, 0.9342, 0.6647], ["In", 0.6711, 0.7333, 0.8951], ["In", 0.5706, 0.3456, 0.6447], ["N", 0.0107, 0.3989, 0.6915], ["In", 0.6327, 0.2284, 0.7988], ["In", 0.0782, 0.8871, 0.926], ["O", 0.7259, 0.5256, 0.6654], ["N", 0.2242, 0.0188, 0.7856], ["O", 0.8302, 0.6989, 0.6157], ["N", 0.9879, 0.5596, 0.8485]]}, "definitions": "The barrier for holes is the channel's valence edge less the insulator's, and that for electrons is the insulator's conduction edge less the channel's. By our own rule, the glass's valence edge passes over one filled level for every 20 anions, which in oxides usually puts it 0.2 to 0.7 eV under the highest, and with nitrogen can put it further. Its conduction edge passes over up to as many empty levels that are spread over fewer than ten atoms.", "notes_on_the_results": {"known_limit": "Against 12 measured cases on GaN and SiC, ten of this method's conduction edges were within about 0.8 eV, as often high as low. MgO's was about 3 eV too low, and that of an oxide of Al and Ti 1.5 eV too high. So a change in the barrier for electrons between insulators was no better than predicting none. "}, "run_times": ["r²SCAN and HSE06 on the channel's crystal (8 atoms): 8 s on 16 vCPUs (Intel Xeon).", "melt, quench and vibrations of the glass with PET-MAD, 6 runs (118 atoms): 2,722 to 3,165 s each on 4 vCPUs (AMD EPYC).", "r²SCAN relaxation of the glass in the DFT code, 6 runs (118 atoms): 154 to 590 s each on 16 vCPUs (AMD EPYC, Intel Xeon).", "levels of the glass in the DFT code, once with HSE06 and twice with dielectric-dependent PBE0, 6 runs (118 atoms): 252 to 727 s each on 16 vCPUs (AMD EPYC).", "melt and quench of the insulator on the channel with PET-MAD, 10 runs (292 atoms): 660 to 3,371 s each on 16 vCPUs (AMD EPYC, Intel Xeon).", "r²SCAN relaxation of the stack in the DFT code, 10 runs (388 atoms): 188 to 518 s each on 16 vCPUs (AMD EPYC, Intel Xeon)."]}